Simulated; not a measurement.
{"material": "amorphous SiO₂/largely crystalline HfO₂ with an oxide layer of 50% Tb and 50% Zr", "family": "dipole layers between amorphous silica and largely crystalline hafnia", "design": {"dopant": "Zr", "codopant": "Tb", "share": 50}, "added_cations_1e14_per_cm2": {"Tb": 3.63, "Zr": 3.63}, "method": "Learned potentials made this structure. NEP89 quenched the two films, and PET-MAD relaxed them, and then, with every mass set to 25 u, melted the middle of the stack at 5000 K, held it at 3200 K for 4.5 ps, cooled it to 1400 K in 9 ps and then to 100 K, and relaxed it. r²SCAN in our DFT code at 500 eV (PAW, Γ point, dipole correction) then relaxed it for up to 12 steps, towards 0.12 eV/Å. Atoms tagged 0 stayed where the potentials put them, and those tagged 2 moved as one body. The undoped stacks' and crystalline oxides' values were calculated beforehand in our DFT code, with the same PAW files. A threshold shift is the vacuum step of a blank, which is the same stack with a layer of HfO₂, less this stack's. The learned potential is poor for open 4f shells, so it melted Y in place of Tb, and only the DFT relaxation tells the two apart. There Tb is trivalent, with its 4f electrons held in the core, so their levels are left out of the gap.", "check_against_measurements": "This method missed its check: for six elements, differences between mean shifts were 0.32 V off, where 0.25 was allowed and predicting no change gives 0.44. That supports a large change's direction, and not its size. The other quantities are unchecked. No measured shift was compared for Tb. No measured shift was compared for Zr.", "limits": "There is no silicon channel, gate metal or fixed charge, and the layer was put at the interface by hand. The potentials have no explicit long-range electrostatics. PET-MAD's energies favour large dipoles more than r²SCAN's do, so it probably exaggerates differences between layers. The slab's free faces can set its gap. The melt's height is fixed by an assumed volume for each oxide, which the added thickness mostly repeats.", "note": "This is one small glass. Its step scatters from glass to glass by 0.6 to 1.2 V, depending on the layer, so only the mean of many is a prediction. A state's shares are as our DFT code divides it among the atoms, and another division would give other shares.", "caution": "Some of these results are doubtful; see the notes after them.", "zero_of_the_shifts": "The blank only adds HfO₂ to HfO₂, which should shift nothing, yet its vacuum step lies 0.26 ± 0.05 V from that of the stack with no layer, for an unknown cause. So the zero of these shifts is unsure by about that much, and those from the blank were mostly more negative than the measured ones.", "threshold_shift_of_all_cells_V": {"mean": -0.348, "standard_error": 0.06, "cells": 125, "mean_from_the_stack_with_no_layer": -0.085}, "r2SCAN": {"vacuum_step_hafnia_less_silica_eV": -1.229, "slab_gap_eV": 4.366, "highest_filled_state_shares": {"Si": 0.0, "O": 0.95, "Hf": 0.05, "Tb": 0.0, "Zr": 0.0}, "lowest_empty_state_shares": {"Si": 0.01, "O": 0.39, "Hf": 0.17, "Tb": 0.02, "Zr": 0.42}, "threshold_shift_V": -0.549, "largest_force_left_eV_per_angstrom": 0.12, "dopants": {"Tb": {"effective_coordination_number": 6.01, "oxygen_bond_angstrom": 2.291, "share_of_its_oxygens_on_Si": 0.39, "share_of_its_oxygens_on_Hf": 0.61}, "Zr": {"effective_coordination_number": 5.2, "oxygen_bond_angstrom": 2.08, "share_of_its_oxygens_on_Si": 0.33, "share_of_its_oxygens_on_Hf": 0.67}}, "Si_O_Si_bridges": 41, "oxygens_on_one_Si": 14, "O_O_bonds": 0}, "structure_from_the_learned_potentials": {"cell_angstrom": [10.5, 10.5, 29.0], "elements": "Si O O Si O O O O O O O O O O Si O O O O Si O Si O Si O O O Si O O Si O Si Si O O O O O Si O O Si Si Si Si Si O O O O O O Si Si O O O Si Si Si Si O O O O O O Si Si O O O O O Hf O O Hf Hf O O O Hf Hf O Hf O Hf O O Hf O O O O O O O O O O Hf Hf O Hf O Hf Hf Hf O O Hf O O O O O O O O Hf O O O O O O Hf O O Hf O Hf Hf O Hf O Hf Hf Hf O O O O O O Tb O O Zr Zr O Tb O Zr O O O O O Tb O Tb O Zr", "tags": "0110000011001011011111110101001001100110111010111110011011000011000001101222211212122212221112222212212111211111211122111211212112221111222121221111111111111111111111", "positions_angstrom": [[5.218, 5.362, 7.936], [1.234, 6.162, 11.655], [8.147, 3.849, 9.184], [4.324, 3.213, 6.047], [1.137, 1.319, 5.863], [6.629, 0.207, 6.065], [0.399, 10.289, 8.017], [4.559, 6.758, 7.377], [10.105, 4.025, 12.314], [3.122, 9.765, 12.842], [2.836, 3.386, 5.405], [2.194, 7.564, 6.593], [0.958, 8.071, 9.747], [7.838, 1.337, 8.182], [1.814, 3.874, 9.05], [9.8, 5.984, 9.907], [4.456, 1.588, 6.176], [9.158, 9.232, 9.896], [4.782, 6.954, 12.026], [7.948, 1.373, 12.284], [5.189, 5.211, 9.528], [4.362, 9.861, 9.43], [3.474, 0.357, 10.354], [5.177, 2.807, 12.967], [0.028, 6.51, 5.444], [1.743, 4.323, 18.016], [10.154, 7.907, 7.598], [0.851, 6.49, 10.094], [5.563, 3.87, 5.171], [4.366, 4.037, 7.47], [1.905, 0.662, 15.813], [4.326, 9.26, 6.224], [7.028, 4.199, 5.873], [9.533, 4.647, 9.018], [9.809, 8.453, 12.438], [3.38, 8.829, 8.589], [7.637, 2.713, 6.081], [5.319, 9.112, 10.512], [4.094, 1.654, 12.647], [1.472, 2.885, 6.141], [3.154, 3.438, 9.897], [7.35, 7.91, 11.534], [5.752, 8.198, 11.822], [0.607, 7.782, 6.275], [0.604, 5.182, 12.811], [0.201, 0.11, 6.396], [8.647, 8.925, 11.458], [4.95, 3.909, 11.729], [1.898, 9.279, 18.289], [6.625, 2.071, 12.898], [5.726, 8.915, 13.382], [1.792, 2.91, 7.733], [9.182, 0.542, 6.084], [4.759, 3.746, 10.124], [7.477, 2.387, 9.397], [9.522, 5.233, 7.494], [5.858, 2.643, 9.598], [0.246, 3.624, 9.48], [10.381, 8.952, 8.83], [7.81, 1.194, 6.581], [5.103, 0.162, 6.617], [3.623, 8.076, 7.163], [1.821, 5.545, 9.111], [8.142, 1.844, 10.759], [5.194, 0.178, 8.225], [0.514, 9.245, 5.56], [6.644, 5.122, 7.168], [0.252, 3.848, 5.668], [9.777, 5.136, 5.907], [3.093, 0.587, 11.931], [1.859, 4.223, 13.332], [8.309, 4.967, 5.185], [9.319, 4.71, 18.01], [5.465, 8.481, 22.004], [5.466, 5.762, 21.82], [1.969, 7.017, 23.402], [1.968, 5.763, 21.82], [8.882, 1.98, 17.712], [0.28, 3.053, 17.814], [5.463, 1.761, 23.393], [8.596, 7.439, 18.924], [3.714, 0.468, 23.758], [3.691, 9.711, 20.138], [7.214, 9.599, 22.29], [0.216, 4.354, 22.308], [1.963, 3.236, 22.011], [1.994, 5.419, 19.602], [7.212, 2.909, 23.828], [8.962, 1.762, 23.396], [8.965, 3.24, 22.015], [7.296, 9.934, 20.168], [6.316, 6.154, 15.984], [5.777, 5.321, 17.766], [7.214, 8.163, 23.824], [1.959, 0.513, 21.807], [8.969, 5.768, 21.826], [8.962, 0.514, 21.807], [1.967, 8.484, 22.004], [5.68, 7.73, 19.289], [0.213, 2.908, 23.829], [5.464, 0.511, 21.806], [5.517, 10.139, 18.252], [3.715, 4.351, 22.3], [10.5, 8.412, 18.29], [10.244, 3.538, 15.858], [5.286, 5.812, 19.642], [3.717, 8.165, 23.823], [1.886, 0.518, 19.584], [5.14, 0.658, 16.466], [7.212, 8.79, 18.497], [7.223, 4.894, 20.018], [3.512, 1.668, 19.559], [5.466, 7.015, 23.403], [5.565, 2.104, 17.745], [0.218, 4.467, 20.244], [1.841, 9.578, 15.378], [7.212, 0.467, 23.763], [3.718, 5.72, 23.775], [7.234, 1.996, 19.817], [8.966, 9.874, 18.046], [2.396, 7.252, 14.049], [3.716, 9.6, 22.286], [10.302, 7.264, 16.591], [0.096, 9.795, 20.111], [7.216, 5.72, 23.78], [0.273, 1.828, 19.558], [8.966, 8.486, 22.012], [1.341, 1.2, 17.289], [8.952, 0.8, 19.611], [5.466, 3.236, 22.008], [0.223, 5.721, 23.783], [1.962, 1.761, 23.395], [6.737, 8.115, 16.611], [5.402, 1.061, 19.718], [3.661, 8.648, 14.43], [4.796, 6.744, 14.926], [0.217, 9.602, 22.288], [0.21, 0.467, 23.763], [8.968, 7.018, 23.408], [9.195, 5.729, 19.75], [7.215, 4.354, 22.305], [3.782, 4.577, 20.209], [3.713, 2.909, 23.824], [0.22, 8.164, 23.822], [7.93, 10.251, 12.198], [4.235, 9.2, 16.38], [0.506, 6.88, 19.457], [9.049, 1.203, 15.582], [10.441, 5.953, 14.082], [6.849, 0.324, 15.497], [0.634, 2.46, 13.119], [7.391, 8.857, 14.724], [7.6, 4.558, 15.988], [7.231, 3.511, 18.061], [9.185, 9.61, 15.01], [3.864, 8.638, 18.418], [1.62, 1.3, 11.921], [3.398, 6.748, 18.874], [3.426, 1.174, 15.601], [4.943, 3.775, 14.21], [0.8, 1.344, 14.814], [0.34, 8.177, 14.339], [9.147, 1.732, 13.333], [3.82, 5.537, 13.318], [7.936, 6.868, 14.856], [9.449, 5.422, 15.855]]}, "structure_after_r2SCAN": {"cell_angstrom": [10.5, 10.5, 29.0], "elements": "Si O O Si O O O O O O O O O O Si O O O O Si O Si O Si O O O Si O O Si O Si Si O O O O O Si O O Si Si Si Si Si O O O O O O Si Si O O O Si Si Si Si O O O O O O Si Si O O O O O Hf O O Hf Hf O O O Hf Hf O Hf O Hf O O Hf O O O O O O O O O O Hf Hf O Hf O Hf Hf Hf O O Hf O O O O O O O O Hf O O O O O O Hf O O Hf O Hf Hf O Hf O Hf Hf Hf O O O O O O Tb O O Zr Zr O Tb O Zr O O O O O Tb O Tb O Zr", "tags": "0110000011001011011111110101001001100110111010111110011011000011000001101222211212122212221112222212212111211111211122111211212112221111222121221111111111111111111111", "positions_angstrom": [[5.218, 5.362, 7.936], [1.35, 6.108, 11.502], [8.157, 3.842, 9.22], [4.324, 3.213, 6.047], [1.137, 1.319, 5.863], [6.629, 0.207, 6.065], [0.399, 10.289, 8.017], [4.559, 6.758, 7.377], [10.084, 4.011, 12.14], [3.058, 9.715, 12.653], [2.836, 3.386, 5.405], [2.194, 7.564, 6.593], [0.968, 8.1, 9.736], [7.838, 1.337, 8.182], [1.814, 3.903, 9.013], [9.815, 6.015, 9.874], [4.456, 1.588, 6.176], [9.111, 9.232, 9.816], [4.73, 6.947, 11.853], [7.898, 1.288, 12.249], [5.207, 5.204, 9.522], [4.344, 9.883, 9.388], [3.445, 0.403, 10.25], [5.118, 2.717, 12.884], [0.028, 6.51, 5.444], [1.945, 4.361, 17.613], [10.154, 7.907, 7.598], [0.879, 6.502, 9.99], [5.563, 3.87, 5.171], [4.366, 4.037, 7.47], [2.025, 0.597, 15.56], [4.326, 9.26, 6.224], [7.028, 4.199, 5.873], [9.53, 4.655, 9.019], [9.761, 8.311, 12.279], [3.38, 8.829, 8.589], [7.637, 2.713, 6.081], [5.336, 9.156, 10.434], [3.945, 1.667, 12.542], [1.472, 2.885, 6.141], [3.145, 3.488, 9.878], [7.311, 7.858, 11.39], [5.719, 8.173, 11.679], [0.607, 7.782, 6.275], [0.656, 5.11, 12.594], [0.201, 0.11, 6.396], [8.614, 8.848, 11.336], [4.991, 3.846, 11.665], [2.102, 9.282, 17.975], [6.502, 1.871, 12.808], [5.724, 8.902, 13.203], [1.792, 2.91, 7.733], [9.182, 0.542, 6.084], [4.762, 3.726, 10.067], [7.469, 2.38, 9.385], [9.522, 5.233, 7.494], [5.848, 2.63, 9.524], [0.259, 3.652, 9.468], [10.381, 8.952, 8.83], [7.81, 1.194, 6.581], [5.103, 0.162, 6.617], [3.623, 8.076, 7.163], [1.811, 5.572, 8.967], [8.094, 1.754, 10.728], [5.194, 0.178, 8.225], [0.514, 9.245, 5.56], [6.644, 5.122, 7.168], [0.252, 3.848, 5.668], [9.777, 5.136, 5.907], [2.99, 0.576, 11.804], [1.877, 4.116, 13.104], [8.309, 4.967, 5.185], [9.488, 4.748, 17.656], [5.657, 8.503, 21.612], [5.658, 5.784, 21.428], [2.16, 7.039, 23.009], [2.16, 5.785, 21.428], [9.067, 2.048, 17.492], [0.461, 3.101, 17.544], [5.655, 1.783, 23.001], [8.806, 7.518, 18.591], [3.905, 0.49, 23.366], [3.929, 9.76, 19.765], [7.406, 9.621, 21.898], [0.408, 4.376, 21.915], [2.154, 3.258, 21.619], [2.199, 5.44, 19.204], [7.404, 2.931, 23.435], [9.154, 1.783, 23.004], [9.157, 3.262, 21.622], [7.493, 9.94, 19.772], [6.46, 6.101, 15.627], [5.944, 5.329, 17.424], [7.406, 8.185, 23.431], [2.15, 0.535, 21.414], [9.161, 5.79, 21.434], [9.154, 0.536, 21.415], [2.159, 8.505, 21.611], [5.891, 7.763, 18.919], [0.405, 2.93, 23.437], [5.655, 0.532, 21.414], [5.711, 10.146, 17.864], [3.907, 4.373, 21.908], [10.695, 8.443, 17.92], [10.424, 3.487, 15.556], [5.472, 5.861, 19.274], [3.909, 8.187, 23.43], [2.065, 0.541, 19.205], [5.314, 0.653, 16.099], [7.407, 8.818, 18.081], [7.417, 4.936, 19.65], [3.684, 1.69, 19.154], [5.658, 7.037, 23.01], [5.758, 2.082, 17.37], [0.409, 4.48, 19.831], [1.964, 9.501, 15.209], [7.404, 0.489, 23.37], [3.91, 5.742, 23.382], [7.377, 2.006, 19.501], [9.147, 9.949, 17.609], [2.504, 7.159, 13.887], [3.908, 9.622, 21.894], [10.456, 7.246, 16.271], [0.254, 9.805, 19.721], [7.408, 5.742, 23.388], [0.464, 1.848, 19.264], [9.158, 8.508, 21.62], [1.463, 1.189, 17.017], [9.122, 0.83, 19.268], [5.658, 3.258, 21.616], [0.415, 5.743, 23.391], [2.154, 1.783, 23.002], [6.896, 8.047, 16.258], [5.565, 1.05, 19.342], [3.77, 8.576, 14.181], [4.902, 6.683, 14.655], [0.409, 9.624, 21.896], [0.402, 0.489, 23.371], [9.16, 7.04, 23.016], [9.395, 5.788, 19.371], [7.407, 4.376, 21.913], [3.973, 4.601, 19.825], [3.905, 2.931, 23.431], [0.412, 8.186, 23.43], [7.95, 10.149, 12.192], [4.417, 9.182, 16.054], [0.707, 6.899, 19.067], [9.203, 1.048, 15.488], [10.571, 5.92, 13.853], [7.036, 0.24, 15.206], [0.582, 2.425, 12.978], [7.583, 8.792, 14.357], [7.747, 4.498, 15.66], [7.373, 3.532, 17.753], [9.34, 9.505, 14.779], [4.07, 8.65, 18.06], [1.497, 1.238, 11.742], [3.6, 6.766, 18.506], [3.534, 1.124, 15.336], [4.964, 3.688, 14.133], [0.88, 1.202, 14.566], [0.488, 8.122, 14.102], [9.091, 1.722, 13.261], [3.826, 5.45, 13.161], [8.07, 6.809, 14.51], [9.58, 5.364, 15.562]]}, "notes_on_the_results": {"known_limit": "Where our DFT code holds a lanthanide's 4f shell in the core, it uses pslibrary's PAW files with an added f projector. That projector was set by agreement with VASP, so a repeat in VASP isn't wholly independent. "}, "run_times": ["melt and quench of 2 cells with the learned potential PET-MAD, 64 runs (166 atoms): 2,493 to 5,575 s each on 4 vCPUs (AMD EPYC, Intel Xeon).", "r²SCAN relaxation in our DFT code, 127 runs (166 atoms): 112 to 939 s each on 16 vCPUs (AMD EPYC, Intel Xeon).", "HSE06 single point in our DFT code, 4 runs (166 atoms): 434 to 899 s each on 16 vCPUs (AMD EPYC, Intel Xeon)."]}